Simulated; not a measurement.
{"formula": "NiTe6O13", "space_group": "R-3", "property": "magnetic ordering temperature, exchange couplings and magnons", "method": {"name": "r²SCAN+U (U = 2.4 eV on Ni) fit to collinear orders' energies, with a classical Monte Carlo", "program": "The DFT code and UppASD 6.0.2", "known_error": "On oxides and fluorides with a U it was mostly too low, and came within a quarter of the measured ordering temperature for 7 of 9 in our first test but only 1 of 11 in a second, where it gave 0.1 to 2 times the measured one, and it was far too high for a ferromagnetic iodide."}, "notes": ["The couplings are from the energies of collinear orders, with the relaxed crystal held. 11 runs were made, in cells of up to 80 atoms. The k-meshes have 12 to 27 points.", "The magnons are from linear spin-wave theory without anisotropy.", "The Curie–Weiss temperature is much rougher than an ordering temperature, and can have the wrong sign where couplings compete.", "A coupling's neighbours are the number of such pairs that an atom of its first site has, on average.", "With the same couplings, quantum spins S would have mean-field and Curie–Weiss temperatures (S + 1)/S times as large as these classical ones.", "With a U the couplings and magnons may still be too strong. Classical spins order too low, which can hide that in the temperature.", "The values leave out spin–orbit coupling.", "The remaining notes are on the crystal's structure and ground state.", "In our tests on oxides of divalent Mn or Ni, the gap in r²SCAN with a U was mostly too narrow, by up to 1.8 eV.", "r²SCAN+U can choose the wrong magnetic order, or give one to a crystal that really has none."], "values": {"neel_temperature_K": 8.0, "mean_field_temperature_K": 13, "curie_weiss_temperature_K": -13, "model_keeps_the_order": true, "magnon_bandwidth_meV": 3.3, "fastest_magnon_speed_km_per_s": 2.1, "slowest_magnon_speed_km_per_s": 1.0, "mean_spins_with_what_they_induce_μB": {"Ni": 2.0}, "chief_couplings": [{"pair": "Ni–Ni", "distance_Å": 6.56, "neighbours": 3, "spins": "opposed", "J_meV": -0.15}, {"pair": "Ni–Ni", "distance_Å": 6.81, "neighbours": 3, "spins": "opposed", "J_meV": -0.96}, {"pair": "Ni–Ni", "distance_Å": 9.26, "neighbours": 1, "spins": "opposed", "J_meV": 0.01}]}, "structure": {"cell": {"a": 10.181, "c": 19.047}, "sites": [["Ni", "6c", 0, 0, 0.243], ["Te", "18f", 0.0637, 0.2331, 0.9089], ["Te", "18f", 0.0829, 0.238, 0.4047], ["O", "6c", 0, 0, 0.4127], ["O", "18f", 0.0028, 0.2528, 0.5523], ["O", "18f", 0.0551, 0.1936, 0.8127], ["O", "18f", 0.0554, 0.1833, 0.0698], ["O", "18f", 0.0932, 0.8894, 0.3066]], "relaxed_in": "r²SCAN+U (U = 2.4 eV on Ni)", "starting_structure": "a measured one from the Crystallography Open Database"}, "ground_state": {"method": "r²SCAN+U", "program": "dft", "energy_above_hull_meV_per_atom": 7, "magnetic_order": "antiferromagnetic"}, "notes_on_the_results": {"notes": ["They are fitted to E = −Σ J e·e over pairs of unit vectors, so a positive J favours parallel spins. There are 4 couplings, out to 9.3 Å, which take in those of longer bonds. Of the couplings, 1 is too small to tell from none, and taken as none. The fit misses the energies by 0.00 meV per spin, where those energies span 3.3 meV per spin.", "All of one atom's couplings add up to: Ni +3.30 meV. In such a sum each counts as positive where it favours this order. In the model, parallel spins lie 3.3 meV per spin above this order, with the structure held.", "In the model this order is stable against every small turn, so no spiral, canting or other order lies lower."]}, "run_times": {"this_property": ["r²SCAN+U single point, 11 runs (spin-polarised): from 14 s (40 atoms, 3×3×3 k-mesh) to 57 s (80 atoms, 12 k-points) on 16 vCPUs (AMD EPYC), summing to 6.2 min.", "UppASD, classical Heisenberg Monte Carlo temperature scan with the model's ground state and spin waves (2 spins and 7 couplings per cell, supercells of some thousands of spins): 26 s on 16 vCPUs (AMD EPYC).", "Together these used 1.8 vCPU-hours."]}}